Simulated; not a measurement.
{"formula": "Sc5ZrC4", "space_group": "C2/m", "property": "electric field gradients and quadrupole couplings", "method": {"name": "r²SCAN", "program": "dft", "known_error": "In our tests on 74 crystals, none a known magnet or with a U, 83 quadrupole couplings lay typically 10% from the measured ones, but small ones can be far off, and in four salts with nearly degenerate d orbitals Fe's Mössbauer splittings were mostly 1.6 to 3 times too large."}, "notes": ["The gradients are for atoms at rest. Vzz is the tensor's principal value of largest size. A coupling is the size of eQVzz/h, for the isotope's tabulated quadrupole moment Q (Stone, IAEA, INDC(NDS)-0833, 2021). A site's number counts its element's sites in the structure's order.", "The gradients are those of the magnetic state, whose order, uneven filling of the orbitals or slight distortion can give a site a gradient or an asymmetry that the structure's symmetry forbids. Where it makes a site's atoms differ, the largest is given. An NQR line leaves out the hyperfine field of that order, which would split it."], "caution": "Some of these results are doubtful; see the notes after them.", "structure": {"cell": {"a": 14.475, "b": 3.331, "c": 6.69, "beta": 102.89}, "sites": [["Sc", "2a", 0, 0, 0], ["Sc", "4i", 0.3326, 0, 0.6434], ["Sc", "4i", 0.341, 0, 0.1918], ["Zr", "2c", 0, 0, 0.5], ["C", "4i", 0.1679, 0, 0.5884], ["C", "4i", 0.4995, 0, 0.7548]], "relaxed_in": "r²SCAN", "starting_structure": "a calculated one from the Alexandria database"}, "values": {"sites": {"Sc1": {"Vzz_1e21_V_per_m2": 10.7, "asymmetry": 0.06, "Vzz_axis": "at 90° to its shortest bond (to C)", "isotope": "45Sc", "quadrupole_coupling_size_MHz": 56.8, "highest_NQR_line_MHz": 12.2}, "Sc2": {"Vzz_1e21_V_per_m2": -5.16, "asymmetry": 0.19, "Vzz_axis": "towards a neighbouring C", "isotope": "45Sc", "quadrupole_coupling_size_MHz": 27.5, "highest_NQR_line_MHz": 5.86}, "Sc3": {"Vzz_1e21_V_per_m2": 0.73, "asymmetry": 0.14, "Vzz_axis": "at 53° to its shortest bond (to C)", "isotope": "45Sc", "quadrupole_coupling_size_MHz": 3.87, "highest_NQR_line_MHz": 0.827}, "Zr": {"Vzz_1e21_V_per_m2": -1.33, "asymmetry": 0.37, "isotope": "91Zr", "quadrupole_coupling_size_MHz": 5.68, "highest_NQR_line_MHz": 1.66}, "C1": {"Vzz_1e21_V_per_m2": 0.63, "asymmetry": 0.68}, "C2": {"Vzz_1e21_V_per_m2": null}}}, "ground_state": {"method": "r²SCAN", "program": "dft", "energy_above_hull_meV_per_atom": 20, "magnetic_order": "antiferromagnetic", "kind_of_order_is_decided_in_this_method": false}, "notes_on_the_results": {"notes": ["In 10²¹ V/m², Vzz comes out as +0.19 (asymmetry 0.98) at C2. That isn't given as a value, since it changes much with the k-points.", "At Zr and C1, a coarser mesh of k-points may change the gradient by up to a quarter, or by 0.04 × 10²¹ V/m² where it is small.", "Where the asymmetry is near 1, Vzz's sign and axis say little.", "The remaining notes are on the crystal's structure and ground state.", "The magnetic order is undecided, since the lowest states are too close to rank with confidence. Each spin is spread over several atoms or lies between them. The spin density's absolute value adds up to 1.33 μB per formula unit, and the moments within atomic spheres, without their signs, to 0.29. The state that counts as parallel spins has a net moment of 1.11 μB per formula unit. DFT often gives a metal weak moments that the real one lacks, so this one's may not be real."]}, "run_times": {"this_property": ["r²SCAN single point with electric field gradients (20 atoms, 640 k-points, spin-polarised): 83 s on 16 vCPUs (Intel Xeon).", "r²SCAN single point with electric field gradients (20 atoms, 324 k-points, spin-polarised): 2.6 min on 4 vCPUs (Intel Xeon).", "Together these used 32 vCPU-minutes."]}}